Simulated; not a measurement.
{"formula": "Sc3Cu4Ge2", "space_group": "P-62m", "property": "Bader charges", "method": {"name": "r²SCAN, with Bader's analysis of the density", "program": "our DFT code", "known_error": "In our tests on over 100 crystals, our DFT code's and VASP's mean charges of an element differed by 0.01 e in the median, and by about 0.3 e at most, in perchlorates, where our DFT code's match a calculation with all the electrons."}, "notes": ["Sites are numbered by element in the order of the structure's list, and are given only where an element's atoms differ by 0.05 e or more.", "A Bader charge is not an oxidation state: in a salt it's usually smaller, and in an alloy it also counts how the atoms share the space.", "Our own script averages the atoms' charges, and gives any maximum of the density on a bond between two like atoms of a non-metal or metalloid to those atoms.", "Electrons between the atoms, as in an electride, count as an atom's unless the density has a maximum there."], "values": {"mean_charges_e": {"Sc": 1.57, "Cu": -0.48, "Ge": -1.39}, "charges_of_unlike_sites_e": {"Cu1": -0.66, "Cu2": -0.42}, "mean_basin_volumes_Å3": {"Sc": 11.1, "Cu": 15.8, "Ge": 22.9}}, "structure": {"cell": {"a": 6.479, "c": 3.916}, "sites": [["Sc", "3f", 0.4098, 0, 0], ["Cu", "1a", 0, 0, 0], ["Cu", "3g", 0.7619, 0, 0.5], ["Ge", "2d", "1/3", "2/3", 0.5]], "relaxed_in": "r²SCAN", "starting_structure": "a calculated one from the Alexandria database"}, "ground_state": {"method": "r²SCAN", "program": "our DFT code", "energy_above_hull_meV_per_atom": 4, "magnetic_order": "none"}, "run_times": {"this_property": ["Our DFT code, r²SCAN single point with Bader charges (9 atoms, 832 k-points): 29 s on 4 vCPUs (AMD EPYC)."]}}